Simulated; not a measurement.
{"formula": "Na3IrO4", "space_group": "Cmmm", "property": "orbital make-up of the electronic states", "method": {"name": "r²SCAN, with Löwdin's projections of the states", "program": "our DFT code", "known_error": "In our tests on 61 crystals, our DFT code and VASP agreed within 0.05 eV on a centre and 1 point on a share nine times in ten, but another choice of orbitals often changes a share by 10 to 60% of itself, and typically moves a centre by 0.1 eV, or by 0.3 for an early metal's d and 0.7 for a metal's p."}, "notes": ["Our DFT code projects the states on free atoms' orbitals, made orthogonal by Löwdin's method, and our own script averages over energy, so counts and shares are approximate.", "A shell's centre is the mean energy of the middle 80% of its filled states, over all its element's atoms, and its marks are the means around their 10% and 90% points. Its count includes its share of the bonds, so a formally empty shell has one too.", "What a shell has below the lowest energy that is counted, as in the 2s bands of N, O and F, is left out, so its count can be short.", "Energies are from the valence-band top, and states are counted down to −12 eV. A shell may have gaps between its marks, so its centre is a mean and needn't be a level. Weight in a distant band can pull a mark far out, and the centre too.", "The shares of the highest filled and the lowest empty state are means over any states that are degenerate with them. Those within 0.3 eV can differ, since a flatter band nearby can outweigh that state.", "The rest of the states lies in shells that aren't named, such as most elements' outer s, or in no orbital, as between the atoms. Most metals' empty p shells aren't projected on, so their neighbours' counts and shares take in part of that weight.", "These states are calculated without spin–orbit coupling, which would split Ir 5d.", "The remaining notes are on the crystal's structure and ground state.", "The magnetic orders were compared without spin–orbit coupling, which is strong on Ir, and can change which is lowest.", "r²SCAN can choose the wrong magnetic order, or give one to a crystal that really has none."], "caution": "The crystal's structure or ground state is in some doubt; see the notes after the results.", "values": {"filled_shells": {"Ir 5d": {"electrons_per_atom": 6.4, "centre_eV": -4.0, "lower_mark_eV": -6.5, "upper_mark_eV": -0.4}, "O 2p": {"electrons_per_atom": 5.0, "centre_eV": -3.27, "lower_mark_eV": -6.0, "upper_mark_eV": -1.1}}, "shares_within_0.3_eV_of_the_valence_band_top_percent": {"O 2p": 54, "Ir 5d": 43, "the rest": 3}, "shares_within_0.3_eV_of_the_conduction_band_bottom_percent": {"Ir 5d": 50, "O 2p": 46, "the rest": 4}, "shares_of_the_highest_filled_state_percent": {"O 2p": 55, "Ir 5d": 43, "the rest": 3}, "shares_of_the_lowest_empty_state_percent": {"O 2p": 51, "Ir 5d": 47, "the rest": 2}}, "structure": {"cell": {"a": 6.399, "b": 9.073, "c": 3.183}, "sites": [["Na", "2a", 0, 0, 0], ["Na", "4f", 0.25, 0.25, 0.5], ["Ir", "2b", 0.5, 0, 0], ["O", "4h", 0.2958, 0, 0.5], ["O", "4i", 0, 0.2903, 0]], "relaxed_in": "r²SCAN", "starting_structure": "a calculated one, made by putting other elements into a structure from the Materials Project or the Crystallography Open Database and relaxing it with the learned potential PET-OMat"}, "ground_state": {"method": "r²SCAN", "program": "our DFT code", "energy_above_hull_meV_per_atom": 18, "magnetic_order": "antiferromagnetic"}, "notes_on_the_results": {"notes": ["The remaining notes are on the crystal's structure and ground state.", "The crystal lies 18 meV per atom above another structure of this formula, one from our own calculations in space group C2/m.", "Without a U, the gap in r²SCAN of a compound with moments on an open d shell can be several times too narrow.", "By the formula's charges, its Ir has four 5d electrons, and in an octahedron spin–orbit coupling usually leaves such an ion with no moment (J = 0). So the real crystal may well have no moments on Ir, and no order of them. In our tests K₂OsBr₆ and Ba₂YIrO₆ kept their moments even with the coupling, though both are really non-magnetic (Warzanowski et al., doi:10.1103/PhysRevB.108.125120, 2023; and Hammerath et al., arXiv:1707.06027, 2017)."]}, "run_times": {"this_property": ["Our DFT code, r²SCAN single point with density of states (16 atoms, 96 k-points, 918-point k-mesh for the density of states, spin-polarised): 26 s on 16 vCPUs (Intel Xeon)."]}}